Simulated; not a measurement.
{"material": "amorphous Ge₁₄Ga₈Te₇₈", "nominal_atomic_percent": {"Ga": 8.0, "Ge": 14.0, "Te": 78.0}, "how_its_cells_were_made": "A learned potential (a NEP) cooled 6 melts of about 100 atoms (starting temperature 1200 K) at 0.7 K/ps, under 0.3 GPa, and another, PET-MAD, annealed them. VASP, in r²SCAN+rVV10 without spin, then relaxed each glass's atoms and volume at 0 K. The melts were cooled under a load, which was chosen to bring six trial glasses near their measured densities. So fast a quench leaves more disorder than a real glass has, and the composition may really crystallise or unmix.", "cell": "Number 3 of 6. One cell's values scatter about the glass's.", "atoms_in_the_cell": {"Ga": 8, "Ge": 14, "Te": 78}, "structure": {"method": "A learned potential's quench, last relaxed in r²SCAN+rVV10 by our DFT code.", "cubic_cell_side_angstrom": 15.179, "positions_angstrom": {"Ga": [[5.3, 4.92, 13.91], [14.68, 11.59, 5.04], [1.18, 9.03, 7.5], [5.8, 8.96, 13.01], [13.8, 3.25, 10.01], [1.85, 3.93, 5.53], [4.32, 7.89, 9.12], [14.17, 8.35, 13.44]], "Ge": [[10.9, 10.92, 5.19], [12.99, 5.05, 0.17], [7.62, 1.15, 12.88], [3.47, 11.64, 4.9], [12.68, 6.43, 7.96], [6.29, 7.57, 1.23], [14.28, 10.67, 0.83], [6.09, 3.03, 4.8], [7.4, 10.69, 3.55], [14.53, 13.82, 12.93], [5.88, 12.54, 11.44], [13.45, 13.37, 9.74], [15.03, 2.38, 2.46], [9.29, 4.61, 14.59]], "Te": [[12.25, 4.85, 4.23], [2.61, 12.8, 8.98], [3.26, 4.71, 2.25], [11.1, 6.92, 5.81], [6.58, 8.53, 10.55], [11.19, 5.81, 1.88], [12.12, 9.4, 14.79], [10.53, 2.61, 8.01], [10.62, 8.17, 10.96], [3.81, 7.21, 13.49], [6.85, 8.09, 3.69], [3.77, 2.91, 13.35], [9.9, 1.95, 14.06], [8.49, 4.11, 4.72], [11.33, 11.95, 9.1], [2.13, 1.37, 5.61], [7.21, 11.1, 9.7], [4.35, 5.11, 4.81], [0.06, 12.02, 11.12], [6.21, 4.95, 1.23], [0.84, 10.18, 13.98], [12.6, 15.01, 11.64], [0.52, 4.82, 3.35], [5.91, 1.5, 6.97], [5.19, 12.06, 2.9], [4.49, 14.44, 10.4], [3.04, 1.74, 8.18], [11.75, 9.53, 7.23], [7.88, 8.13, 14.4], [1.98, 8.56, 9.92], [13.45, 13.3, 0.19], [13.35, 8.44, 10.86], [13.51, 3.82, 7.39], [2.17, 4.16, 11.25], [9.0, 14.27, 1.85], [10.1, 5.85, 9.35], [8.44, 11.61, 5.77], [4.74, 12.52, 7.09], [8.31, 7.42, 7.53], [10.85, 9.26, 3.21], [0.11, 11.36, 7.6], [14.92, 9.26, 3.91], [5.26, 8.89, 6.91], [5.44, 14.6, 5.05], [12.45, 12.97, 4.74], [9.6, 1.59, 5.06], [0.47, 1.28, 9.78], [1.48, 13.13, 4.17], [14.76, 4.92, 11.69], [11.49, 5.58, 13.33], [7.27, 2.71, 10.85], [2.91, 9.04, 5.36], [15.05, 7.29, 6.05], [13.57, 2.49, 0.28], [11.61, 11.04, 12.56], [11.32, 1.58, 2.85], [3.87, 8.46, 0.79], [11.25, 3.2, 10.67], [6.76, 5.13, 7.58], [14.26, 15.01, 7.84], [7.53, 5.05, 12.41], [10.82, 12.99, 14.44], [5.63, 0.87, 14.48], [7.91, 14.64, 9.25], [8.4, 1.82, 1.36], [0.99, 4.97, 7.77], [8.21, 13.84, 12.07], [13.76, 1.08, 4.31], [4.66, 5.33, 9.47], [1.66, 14.88, 13.44], [9.22, 11.02, 1.68], [10.55, 14.88, 8.4], [5.69, 1.47, 2.8], [15.08, 6.56, 15.14], [7.22, 13.06, 0.12], [1.7, 14.03, 0.91], [2.21, 1.37, 2.03], [4.75, 11.31, 13.38]]}}, "density": {"method": "The volume that VASP's r²SCAN+rVV10 gave after the learned potential's quench.", "known_error": "It was about 4% under the measured density in 32 chalcogenide glasses and films.", "g_per_cm3": 5.47}, "thermal_conductivity": {"method": "Calculated by the harmonic theory of Allen and Feldman, in r²SCAN+rVV10 without spin, by our plane-wave PAW DFT code. That relaxed the cell's atoms again at its volume, to 0.003 eV/Å, and found its force constants by perturbation theory, at 420 eV and Γ. They were interpolated to 4×4×4 wavevectors, with the long-ranged forces of the Born charges. A mode's diffusivity sums its couplings to the others by the heat flux, and we gave that sum's delta function a Gaussian's standard deviation of 0.28 meV, which is four spacings of the lower half of the modes. The modes have Bose–Einstein statistics, and the structure is frozen at every temperature. Anharmonicity, the long free paths of sound waves, any electrons' heat and a film's interfaces are left out.", "known_error": "It usually reads low, and it failed its check on changes. For about 35 chalcogenide glasses and films at room temperature, it gave a median of about 0.75 of the measured value, and 0.6 to 1.15 for eight in ten. Most bulk selenides read about 0.7, as did Ge₂Sb₂Te₅, the best-measured film, while one laboratory's films and two Te-rich glasses mostly read high. It followed the changes among bulk Ge–Ga–Se glasses, but among like tellurides it did worse than assuming none. Other temperatures are unchecked, and many such glasses soften or crystallise below 600 K.", "at_300_k_w_per_m_k": 0.131, "along_x_y_and_z_at_300_k_w_per_m_k": [0.135, 0.134, 0.123], "by_temperature_w_per_m_k": {"100 K": 0.124, "150 K": 0.128, "200 K": 0.13, "250 K": 0.13, "300 K": 0.131, "400 K": 0.131, "500 K": 0.132, "600 K": 0.132}}, "dielectric_response": {"method": "Perturbation theory in r²SCAN+rVV10 by our DFT code, on one shifted k-point, with the ions' part from the harmonic modes at Γ. One soft mode can dominate that part in a cell.", "known_error": "These weren't checked against measurements, and defect levels in a quenched cell's gap can inflate them. In 99 chalcogenide cells the electronic constant was a median 6% above that of a method in VASP, and the static one 9%. In this cell, the program warned that the k-points may be too few for this response.", "electronic_dielectric_constant": 17.4, "static_dielectric_constant": 45.9, "mean_born_charges_e": {"Ga": 2.36, "Ge": 2.22, "Te": -0.64}}, "run_times": ["r²SCAN+rVV10 relaxation, perturbation theory with a field and Allen–Feldman sums in our DFT code (100 atoms): 4,926 s on 16 vCPUs (AMD EPYC)."]}